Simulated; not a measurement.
{"formula": "TaCrSi", "space_group": "P-62m", "property": "surface energy and work function", "of": {"face": "(1 0 -1 0)", "termination": "Ta, with Si at 0.40 Å beneath it as cut"}, "method": {"name": "r²SCAN on a slab", "program": "dft", "known_error": "In our r²SCAN tests, work functions were 0.2 eV too low on average and up to 0.7 (37 faces of 16 crystals), and five elements' mean surface energies within 21% of measurement; compounds' are untested."}, "notes": ["The slab has no spin, so any moment that Cr would take up at the face is left out.", "The surface stress is rough: in our test on one face of a metal, it went from 0.8 to 1.9 N/m with the mesh and the thickness.", "The cut breaks 18.5 Ta–Cr (2.79 Å), 18.5 Ta–Si (2.59 Å) and 9.3 Cr–Si (2.50 Å) bonds per nm², for the two new faces together.", "The slab is bare and stoichiometric. A learned potential (PET-OMat) chose its cut and starting positions, from which r²SCAN relaxed it. A reconstruction may have been missed, and no other thickness was tried.", "The values leave out spin–orbit coupling.", "The remaining notes are on the crystal's structure and ground state.", "r²SCAN puts the magnetic metals Cr, Fe and Co too low in energy beside many of their compounds, so one that has been made can seem unstable, most of all where that element is among its competing phases."], "caution": "The crystal's structure or ground state is in some doubt; see the notes after the results.", "structure": {"cell": {"a": 6.607, "c": 3.27}, "sites": [["Ta", "3f", 0.4031, 0, 0], ["Cr", "3g", 0.7447, 0, 0.5], ["Si", "1a", 0, 0, 0], ["Si", "2d", "1/3", "2/3", 0.5]], "relaxed_in": "r²SCAN", "starting_structure": "a calculated one from the Open Quantum Materials Database", "slab": {"atoms": 27, "thickness_A": 17.2, "surface_cell": {"a": 3.27, "b": 6.61, "gamma": 90.0}}}, "values": {"surface_energy_J_per_m2": 3.14, "work_function_eV": 4.45, "tensile_surface_stress_averaged_over_directions_N_per_m": 3.3, "outer_atoms_move_out_from_slab_middle_A": {"Ta": -0.2}}, "ground_state": {"method": "r²SCAN", "program": "dft", "energy_above_hull_meV_per_atom": 11, "magnetic_order": "none"}, "notes_on_the_results": {"notes": ["The remaining notes are on the crystal's structure and ground state.", "The crystal lies 11 meV per atom above another structure of this formula, one from our own calculations in space group Pnma."]}, "run_times": {"this_property": ["The learned potential PET-OMat, first guess at the structure, which DFT may not use (9 atoms): 8 s on 4 vCPUs (AMD EPYC).", "The learned potential PET-OMat, screening and relaxations of candidate slabs, 3 runs (at most 112 atoms): from 67 s (1 face) to 2.4 min (9 faces) on 16 vCPUs (Intel Xeon), summing to 4.7 min.", "r²SCAN relaxation in a fixed cell, 3 runs (cell with vacuum): from 31 s (27 atoms, 72 k-points, 6 steps) to 65 s (36 atoms, 48 k-points, 6 steps) on 16 vCPUs, summing to 2.3 min.", "r²SCAN single point, 3 runs (cell with vacuum): from 24 s (36 atoms, 85 k-points) to 38 s (45 atoms, 64 k-points) on 16 vCPUs (AMD EPYC), summing to 90 s.", "r²SCAN single point, 3 runs (9 atoms): from 61 s (1,700 k-points) to 2.7 min (1,792 k-points) on 4 vCPUs (Intel Xeon), summing to 5.5 min.", "Together these used 2.7 vCPU-hours.", "These runs were for 3 cuts of its faces together."]}}